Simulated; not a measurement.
{"defect": "a vacancy of O", "passivant": "H", "place": "0.9 Å into the amorphous Al₂O₃ from interface 1, amorphous HfO₂ under amorphous Al₂O₃", "stack": "amorphous HfO₂ on amorphous Al₂O₃", "series": ["the passivants of one O vacancy (at O201, a vacancy of O) in a stack of amorphous HfO₂ on amorphous Al₂O₃, by the passivant", "H at the O vacancy of amorphous Al₂O₃ in a stack of amorphous HfO₂ on amorphous Al₂O₃, by its depth at interface 1, amorphous HfO₂ under amorphous Al₂O₃", "H, at the vacancy that O201 leaves in a stack of amorphous HfO₂ on amorphous Al₂O₃, and in stacks made from the same glass, by the share of Zr among Hf and Zr"], "model": "The clean cell has 250 atoms and is 11.0 × 11.0 Å in the plane. It repeats 12 Å of amorphous HfO₂ and 11 Å of amorphous Al₂O₃, with no vacuum. The periodic stack has 12 Å of amorphous HfO₂ and 11 Å of amorphous Al₂O₃, with two abrupt interfaces and no hydrogen. Both glasses were melted and quenched together, with walls to keep their cations from mixing, on the learned potential NEP89, and then annealed on the learned potential PET-MAD, while a restraint kept the layers from polarising along the normal. This one was chosen from 8 that r²SCAN relaxed, by their energies, gaps, built-in fields and odd coordinations. r²SCAN aged it by keeping whichever of 210 local disturbances lowered it, and relaxed its atoms and its period at a fixed area. It is one model of many possible local structures.", "method": "Plane-wave PAW DFT in our DFT code, with waves that fade out about a cutoff of 510 eV and end at 561, the one k-point (¼, ¼, ¼) and 0.01 eV of Gaussian smearing. The meta-GGA r²SCAN and the screened hybrid HSE06 each relaxed all the atoms, at a fixed lattice. The learned potential PET-MAD, which knows no charge, relaxed 50 starts of the bare defect and 46 with the passivant, and proposed their forms. Rough neutral single points, and then the relaxed states' orbitals, suggested which charges could be stable with the Fermi level between about -0.2 and 5.6 eV on HSE06's scale below. No charge past ±4 was tried, nor past ±2 in a cell that differs from the clean one only by an O atom or an added H. r²SCAN relaxed the likeliest forms, and any that were built by rule, with the charge +2, +1, 0, −1 or −2 when bare and +4, +3, +2, +1, 0 or −1 with the passivant. In each charge that the bare defect or the passivated one held, it also relaxed any new form among the lowest two that another learned potential found from those forms and 32 or more distortions. For the bare and the passivated defect that search had two rounds, whose starts and forms are counted together, repeats included. The second had more and other distortions, and handed up to twice as many forms to r²SCAN. HSE06 relaxed the lowest of them, and further starts. Each charge's lowest state was then solved again with a free spin and a search for lower electronic states. A charge counts only if it stays at the defect, and its periodic images are removed by this study's own solution of Komsa and Pasquarello's model for layered dielectrics. The single points are only of the charges that HSE06 holds. So small a cell can't show a shallow level. A layer's band edges are calculated apart, in the same functional on a k-mesh, and lined up by the potential at its inner atoms. They are the bulk material's, and lack a thin layer's confinement, though a monolayer's are those of the lone sheet. A crystal's have r²SCAN's shift from spin–orbit coupling, which nothing else has, and a glass's lie in the tails of its bands. No energy has vibrations or temperature.", "known_errors": "Against 10 measured activation energies of H₂'s reaction with dangling bonds and of the H's loss, with zero-point terms, HSE06 was 0.35 eV off on average (16% of their size). That missed our marks, but beat predicting no change between like cases. The others' mean misses were: HISS 0.36 eV (17%), r²SCAN 0.39 eV (18%). At the Si and Ge of a channel, its barriers counted from H₂ in the gas were on average 0.33 eV too low (21%), and its energies to free an H atom 0.48 eV too high (18%). Some of the measured barriers count from H₂ dissolved in the oxide, which could move that first error by 0.1 eV (6%) either way. Those are all in Si, SiGe, SiC or SiO₂, and no other material's, passivant's or step's energy was checked. r²SCAN's anharmonic X–H stretches were on average 2.6% from 12 measured ones, some of them on free surfaces. That failed our check, as it did no better between like cases than predicting no change. Against 10 measured levels of dangling bonds at Si and SiC under SiO₂, HSE06 was 0.58 eV off on average (28% of the gap). That failed our check, as it did no better between like cases than predicting no change. On Si its +1/0 levels were on average 0.31 eV too low (28%), and its 0/−1 levels 0.13 eV too high (12%). On SiC those of a C adatom over a second-layer C, which may not be the measured centre, were 2.01 eV too high (62%). Against 46 measured levels of main-group defects in bulk crystals, placed in the middle of such stacks' channels, HSE06 gave a value for 43, and was 0.13 eV off on average (7% of the gap). That missed our marks, but beat predicting no change between like cases. Against 24 measured levels of transition metals placed likewise, HSE06 was 0.18 eV off on average (13% of the gap). That passed our check. Against 9 measured levels in insulators, which are less surely assigned, HSE06 gave a value for 7, and was 0.54 eV off on average (8% of the insulator's calculated gap), mostly too low. That missed our marks, but beat predicting no change between like cases. Against 36 measured valence offsets at insulators, HSE06 was 0.73 eV off on average (36% of their size), mostly too low. That missed our marks, but beat predicting no change between like cases. HSE06's isotropic hyperfine couplings were a median of 22% from 9 measured ones. That missed our marks, but beat predicting no change between like cases. This stack's HSE06 barrier for electrons from amorphous HfO₂ into amorphous Al₂O₃, as a mean over its interfaces, is 0.35 eV (126%) under the difference of their measured barriers on Si, and has the opposite sign, so which side's band edge is the higher is probably wrong here. A 4×4 k-mesh moved r²SCAN's formation energies of seven defects by up to 0.03 eV (about 1%) in a stack on Si that is 12 Å wide, and a Si vacancy's by 0.18 eV (about 5%) in one of 11 Å. The search for forms had one round unless the method says two, and it can miss a lower one, above all in a glass. After one round, a harder search put some charge over 0.1 eV lower in r²SCAN in 18 of 70 random defects, by 0.55 eV on average (19% of those formation energies) and up to 1.3. After two, a third round did so in 8 of 50 others, by 0.47 eV on average (23% of those formation energies) and up to 1.0. A state with fewer than two unpaired electrons had our DFT code's light search for lower electronic states, and its standard one lowered none of 180 such states. In 139 defects, VASP's r²SCAN levels on the same structures differed by 0.02 eV on average (0.8% of the first layer's HSE06 gap). In 73 cases drawn at random, a wider search from another seed found a passivated form over 0.1 eV lower in r²SCAN for 21, by up to 3.44 eV (74% of its binding energy). In 69 cases, VASP's r²SCAN binding energy on the same structures differed by 0.03 eV on average (0.5%).", "notes": ["In HSE06's charge +3 the passivant has left the vacancy's neighbours, and bonds only to O245. The vacancy has itself moved or spread, so that charge's energies and levels include a rearrangement, which the bare defect's may lack. ", "In HSE06's charge +2 the passivant has left the vacancy's neighbours, and bonds only to O245. The vacancy has itself moved or spread, so that charge's energies and levels include a rearrangement, which the bare defect's may lack. ", "The lone interstitial: In HSE06's charge +1 it brings the new bonds O112–H251 and O115–Al139. In HSE06's charge −1 it brings the new bonds O115–Al168, Al139–H251 and Al146–H251.", "In HSE06 the conduction band of amorphous Al₂O₃ reaches into the gap of amorphous HfO₂, to 5.32 eV, so a level or a Fermi level over that lies in that band.", "Bare: In charge +2 the atoms ended in different forms in HSE06 and r²SCAN, so part of their difference is one of structure.", "Bare: No vacancy was annealed. An ionic glass can close up around an ionised one, so charge +2 may reach lower forms, which would raise its levels. In two bulk cells of amorphous IGZO, anneals gained 0.5 to 0.9 eV, though much of that may have been the glass's own ageing.", "With the passivant: In r²SCAN charge +3 lies 1.08 eV lower, by its relaxation alone, once the defect has moved to a site nearby, which isn't counted here.", "With the passivant: In HSE06 these atoms have left their sites in the clean stack, by up to 1.5 Å: in charge +3 and +2, O245. The energies and levels of such a charge include that rearrangement.", "With the passivant: In charge +2 and −1 the atoms ended in different forms in HSE06 and r²SCAN, so part of their difference is one of structure.", "With the passivant: In HSE06's charge −1 the stack has rebonded well beyond the defect, and an atom over 5 Å away has moved by over 1 Å. Its energy and levels include that rearrangement.", "With the passivant: A level within about 1 eV of an edge of amorphous Al₂O₃ may be that of a carrier which the glass traps by itself, beside the defect.", "With the passivant: In charge +3 it lies 2.2 Å into the amorphous Al₂O₃ from interface 1, amorphous HfO₂ under amorphous Al₂O₃.", "With the passivant: In charge +2 it lies 2.2 Å into the amorphous Al₂O₃ from interface 1, amorphous HfO₂ under amorphous Al₂O₃."], "conventions": "Edges, levels and orbitals count from each functional's own valence edge of amorphous HfO₂, where that layer comes nearest to the bare defect, though a lone interstitial inside that layer counts from the edge at its own place. A built-in field makes that edge vary with depth, which moves any energy that changes the charge. A binding energy is what it takes to remove the passivant, and a reaction energy is negative where passivation gives energy off. An energy at an edge or at mid-gap has the Fermi level there in amorphous HfO₂, and each defect in its lowest held charge. Atoms keep their numbers in the clean stack, added ones follow those, and z runs across the layers. Each near atom is at its periodic image nearest the defect, so a bond may cross the cell's edge. An IAO charge is an atom's charge in our DFT code's intrinsic atomic orbitals.", "band_edges_eV": {"HSE06": {"amorphous HfO₂": {"valence": 0.0, "conduction": 5.55}, "amorphous Al₂O₃": {"valence": -0.12, "conduction": 5.32}}, "HISS": {"amorphous HfO₂": {"valence": 0.0, "conduction": 6.36}, "amorphous Al₂O₃": {"valence": -0.19, "conduction": 6.31}}, "TASK": {"amorphous HfO₂": {"valence": 0.0, "conduction": 5.32}, "amorphous Al₂O₃": {"valence": -0.06, "conduction": 6.06}}, "r²SCAN": {"amorphous HfO₂": {"valence": 0.0, "conduction": 4.44}, "amorphous Al₂O₃": {"valence": -0.06, "conduction": 4.31}}}, "binding_energy_eV": {"against a free H atom": {"with both in charge +2": {"HSE06": 0.96, "HISS": 1.0, "r²SCAN": 1.06}, "with both in charge +1": {"HSE06": 3.89, "HISS": 3.99, "r²SCAN": 3.97}, "with both in charge 0": {"HSE06": 2.24, "HISS": 2.4, "r²SCAN": 2.43}, "at the valence edge": {"HSE06": 4.98, "HISS": 5.59, "r²SCAN": 4.13}, "at mid-gap": {"HSE06": 2.7, "HISS": 2.56, "r²SCAN": 3.1}, "at the conduction edge": {"HSE06": 3.82, "HISS": 4.09}}, "against interstitial H, as found at one place 4.6 Å into the amorphous Al₂O₃": {"at mid-gap, where HSE06 gives that the charge +1": {"r²SCAN": 0.98}}}, "reaction_energy_at_mid-gap_eV": {"exchanging atoms with H₂ molecules": {"r²SCAN": -0.76}}, "effect on the gap of amorphous HfO₂": {"bare, it has a deep level in the gap; with the passivant, it has a deep level in the gap, but in charge +3 the passivant has left the vacancy": ["HSE06", "HISS", "TASK", "r²SCAN"]}, "lowest_held_charges_as_the_Fermi_level_rises_through_that_gap": {"bare": {"HSE06": ["+2", "0"], "HISS": ["+2", "0"], "TASK": ["+2", "0"], "r²SCAN": ["+2", "0"]}, "passivated": {"HSE06": ["+3", "+1", "−1"], "HISS": ["+3", "+1", "−1"], "TASK": ["+3", "+1", "−1"], "r²SCAN": ["+3", "+1", "−1"]}}, "charge_transition_levels_eV": {"bare": {"+2/+1, which are never the lowest together in HSE06": {"HSE06": 3.96, "HISS": 4.61, "TASK": 3.58, "r²SCAN": 3.09}, "+2/0": {"HSE06": 3.66, "HISS": 4.32, "TASK": 3.28, "r²SCAN": 2.88}, "+1/0, which are never the lowest together in HSE06": {"HSE06": 3.37, "HISS": 4.04, "TASK": 2.98, "r²SCAN": 2.66}}, "passivated": {"+3/+2, which are never the lowest together in HSE06": {"HSE06": 4.02, "HISS": 4.59, "TASK": 3.63, "r²SCAN": 3.07}, "+3/+1": {"HSE06": 2.53, "HISS": 3.1, "TASK": 1.63, "r²SCAN": 1.62}, "+2/+1, which are never the lowest together in HSE06": {"HSE06": 1.04, "HISS": 1.62, "TASK": -0.38, "r²SCAN": 0.18}, "+1/0, which are never the lowest together in HSE06": {"HSE06": 5.01, "HISS": 5.63, "TASK": 4.78, "r²SCAN": 4.2}, "+1/−1": {"HSE06": 4.49, "HISS": 5.15, "TASK": 4.34, "r²SCAN": 3.95}, "0/−1, which are never the lowest together in HSE06": {"HSE06": 3.98, "HISS": 4.67, "TASK": 3.9, "r²SCAN": 3.69}}}, "agreement_of_the_functionals": {"spread_of_the_binding_energy_at_mid-gap": "0.54 eV, or 20% of HSE06's binding energy", "all_give_the_reaction_with_the_elements_one_sign": true}, "bare_at_mid-gap_in_HSE06": [{"charge": "+2", "net_spin_moment_mu_B": 0, "atoms": [{"atom": "Al158", "bonds_angstrom": {"O66": 1.75, "O245": 1.784, "O232": 1.786, "O88": 1.897}, "bond_angles_degrees": [88.3, 97.0, 97.4, 106.1, 127.5, 131.4], "iao_charge": 1.29, "iao_charge_in_the_clean_stack": 1.29}, {"atom": "Al123", "bonds_angstrom": {"O221": 1.73, "O116": 1.748, "O188": 1.769, "O100": 1.836}, "bond_angles_degrees": [91.4, 93.0, 105.8, 109.5, 114.0, 131.8], "iao_charge": 1.31, "iao_charge_in_the_clean_stack": 1.27}, {"atom": "Hf17", "bonds_angstrom": {"O50": 1.99, "O93": 2.034, "O197": 2.058, "O210": 2.098, "O85": 2.167, "O81": 2.28}, "iao_charge": 1.6, "iao_charge_in_the_clean_stack": 1.66}, {"atom": "Hf8", "bonds_angstrom": {"O213": 2.017, "O103": 2.065, "O41": 2.082, "O77": 2.106, "O226": 2.222, "O90": 2.238}, "iao_charge": 1.61, "iao_charge_in_the_clean_stack": 1.58}, {"atom": "O82", "bonds_angstrom": {"Al131": 1.681, "Hf22": 1.98}, "bond_angles_degrees": [130.3], "iao_charge": -0.86, "iao_charge_in_the_clean_stack": -0.86}, {"atom": "Hf31", "bonds_angstrom": {"O58": 2.017, "O51": 2.034, "O179": 2.069, "O215": 2.12, "O216": 2.132, "O89": 2.244}, "iao_charge": 1.57, "iao_charge_in_the_clean_stack": 1.54}, {"atom": "O99", "bonds_angstrom": {"Hf19": 2.077, "Hf16": 2.094, "Hf21": 2.197}, "bond_angles_degrees": [99.2, 103.0, 108.7], "iao_charge": -0.8, "iao_charge_in_the_clean_stack": -0.82}, {"atom": "Hf40", "bonds_angstrom": {"O104": 2.054, "O90": 2.058, "O89": 2.063, "O47": 2.096, "O179": 2.168, "O111": 2.231}, "iao_charge": 1.58, "iao_charge_in_the_clean_stack": 1.58}], "distances_across_the_defect_angstrom": {"Al123–Hf17": 4.19, "Al158–Al123": 4.2, "Al158–Hf17": 4.58}, "new_bonds_angstrom": {"Hf8–O90": 2.24, "Hf40–O111": 2.23, "O88–Al158": 1.9, "O115–Al126": 2.11, "Al128–O195": 2.16, "Al133–O232": 1.98, "Al162–O191": 2.07}, "broken_bonds_angstrom": {"Hf8–O82": 2.95, "Hf31–O99": 2.9, "Hf40–O50": 3.74, "Hf40–O226": 3.08, "Al124–O232": 2.86, "Al130–O243": 2.87}, "largest_move_of_a_host_atom_angstrom": {"within 5 Å": 0.89, "beyond": 0.6}, "included_correction_for_periodic_images_eV": 0.11}], "passivated_in_HSE06": [{"charge": "+3", "net_spin_moment_mu_B": 0, "atoms": [{"atom": "H251", "bonds_angstrom": {"O245": 0.96}}, {"atom": "Hf36", "bonds_angstrom": {"O89": 2.092, "O47": 2.128, "O51": 2.129, "O237": 2.158, "O75": 2.217, "O175": 2.224, "O184": 2.353}, "iao_charge": 1.65, "iao_charge_in_the_clean_stack": 1.61}, {"atom": "O52", "bonds_angstrom": {"Hf9": 1.883, "Hf5": 1.947}, "bond_angles_degrees": [136.9], "iao_charge": -0.7, "iao_charge_in_the_clean_stack": -0.74}, {"atom": "Al124", "bonds_angstrom": {"O220": 1.755, "O228": 1.83, "O176": 1.843, "O245": 1.966, "O88": 2.066}, "iao_charge": 1.33, "iao_charge_in_the_clean_stack": 1.31}, {"atom": "O232", "bonds_angstrom": {"Al134": 1.754, "Al158": 1.772, "Al133": 1.91}, "bond_angles_degrees": [97.6, 102.9, 159.4], "iao_charge": -0.9, "iao_charge_in_the_clean_stack": -0.86}, {"atom": "Al148", "bonds_angstrom": {"O117": 1.748, "O196": 1.758, "O110": 1.802, "O81": 1.825}, "bond_angles_degrees": [87.8, 88.8, 99.0, 100.6, 139.7, 156.5], "iao_charge": 1.31, "iao_charge_in_the_clean_stack": 1.26}, {"atom": "O208", "bonds_angstrom": {"Al156": 1.688, "Al159": 1.728}, "bond_angles_degrees": [124.0], "iao_charge": -0.93, "iao_charge_in_the_clean_stack": -0.89}, {"atom": "Al156", "bonds_angstrom": {"O208": 1.688, "O74": 1.75, "O44": 1.76, "O110": 1.783}, "bond_angles_degrees": [87.8, 95.4, 101.9, 111.8, 115.6, 137.8], "iao_charge": 1.23, "iao_charge_in_the_clean_stack": 1.19}], "new_bonds_angstrom": {"Hf8–O90": 2.26, "Hf36–O184": 2.35, "O88–Al158": 1.88, "Al124–O245": 1.97, "Al133–O232": 1.91, "Al158–O238": 1.88, "O245–H251": 0.96}, "broken_bonds_angstrom": {"Hf36–O52": 2.95, "Al124–O232": 2.49, "Al148–O208": 3.33, "Al156–O245": 2.97, "Al159–O245": 2.98}, "largest_move_of_a_host_atom_angstrom": {"within 5 Å": 1.52, "beyond": 0.54}}, {"charge": "+2", "net_spin_moment_mu_B": 1, "atoms": [{"atom": "H251", "bonds_angstrom": {"O245": 0.962}}, {"atom": "Hf17", "bonds_angstrom": {"O85": 2.081, "O197": 2.102, "O210": 2.118, "O50": 2.186, "O93": 2.222, "O81": 2.393}, "iao_charge": 1.46, "iao_charge_in_the_clean_stack": 1.66}, {"atom": "Hf8", "bonds_angstrom": {"O213": 2.013, "O77": 2.064, "O41": 2.069, "O226": 2.127, "O103": 2.159, "O90": 2.27}, "iao_charge": 1.59, "iao_charge_in_the_clean_stack": 1.58}, {"atom": "O82", "bonds_angstrom": {"Al131": 1.696, "Hf22": 1.997}, "bond_angles_degrees": [126.8], "iao_charge": -0.87, "iao_charge_in_the_clean_stack": -0.86}, {"atom": "Hf36", "bonds_angstrom": {"O89": 2.083, "O47": 2.127, "O51": 2.13, "O237": 2.134, "O175": 2.218, "O75": 2.238, "O184": 2.395}, "iao_charge": 1.64, "iao_charge_in_the_clean_stack": 1.61}, {"atom": "O52", "bonds_angstrom": {"Hf9": 1.888, "Hf5": 1.945}, "bond_angles_degrees": [136.3], "iao_charge": -0.7, "iao_charge_in_the_clean_stack": -0.74}, {"atom": "Al124", "bonds_angstrom": {"O220": 1.764, "O228": 1.838, "O176": 1.851, "O245": 1.985, "O88": 2.023}, "iao_charge": 1.32, "iao_charge_in_the_clean_stack": 1.31}, {"atom": "O232", "bonds_angstrom": {"Al134": 1.755, "Al158": 1.784, "Al133": 1.907}, "bond_angles_degrees": [98.3, 102.6, 158.9], "iao_charge": -0.9, "iao_charge_in_the_clean_stack": -0.86}], "new_bonds_angstrom": {"Hf8–O90": 2.27, "Hf36–O184": 2.4, "O88–Al158": 1.93, "Al124–O245": 1.98, "Al133–O232": 1.91, "Al158–O238": 1.89, "O245–H251": 0.96}, "broken_bonds_angstrom": {"Hf8–O82": 2.84, "Hf36–O52": 2.93, "Al124–O232": 2.43, "Al148–O208": 3.32, "Al156–O245": 2.94, "Al159–O245": 2.95}, "largest_move_of_a_host_atom_angstrom": {"within 5 Å": 1.49, "beyond": 0.54}, "hirshfeld_spins": {"Al123": 0.11, "Al158": 0.07}, "hyperfine_couplings_MHz": [{"atom": "Hf17", "isotope": "Hf-177", "isotropic": 499.9, "principal_values": [481.7, 486.2, 531.9]}, {"atom": "O66", "isotope": "O-17", "isotropic": -41.0, "principal_values": [-48.4, -37.6, -37.2]}, {"atom": "O221", "isotope": "O-17", "isotropic": -36.3, "principal_values": [-46.1, -31.5, -31.2]}, {"atom": "Al123", "isotope": "Al-27", "isotropic": 29.0, "principal_values": [25.6, 25.9, 35.4]}], "localised_orbitals": [{"eV": 3.2, "spin": "up", "filling": 1.0, "share_on_the_near_atoms": 0.3, "largest_shares": {"Hf17": 0.38, "Al123": 0.09, "O221": 0.07, "O66": 0.07}}]}, {"charge": "+1", "net_spin_moment_mu_B": 0, "atoms": [{"atom": "H251", "bonds_angstrom": {"Al158": 1.689, "Hf17": 2.373}, "bond_angles_degrees": [132.8], "iao_charge": -0.29}], "new_bonds_angstrom": {"Hf17–H251": 2.37, "Al158–H251": 1.69}, "largest_move_of_a_host_atom_angstrom": {"within 5 Å": 0.39, "beyond": 0.13}, "included_correction_for_periodic_images_eV": 0.07, "near_atoms_angstrom": {"H251": [-0.06, 0.02, 0.01], "Al158": [-1.11, -1.3, -0.1], "Hf17": [0.83, 1.51, -1.61], "O66": [-1.18, -1.49, -1.87], "Al123": [2.32, -1.13, 0.92], "O245": [-0.12, -2.72, 0.26], "O197": [-0.75, 2.58, -0.76], "O221": [2.42, -1.56, -0.77], "O232": [-2.73, -1.23, 0.71], "O100": [2.8, 0.59, 1.17], "O188": [1.28, -1.75, 2.22], "O50": [1.49, -0.18, -2.76], "O81": [1.4, 2.87, 0.34], "O243": [-0.9, 2.07, 2.35], "O85": [-0.73, 1.19, -2.97], "Al127": [-0.4, 3.12, 1.01], "O210": [2.94, 1.51, -1.62]}}, {"charge": "0", "net_spin_moment_mu_B": 1, "atoms": [{"atom": "H251", "bonds_angstrom": {"Al158": 1.705, "Hf17": 2.227}, "bond_angles_degrees": [128.4], "iao_charge": -0.26}, {"atom": "Hf17", "bonds_angstrom": {"O197": 2.094, "O210": 2.17, "O85": 2.179, "O93": 2.203, "H251": 2.227, "O50": 2.238, "O81": 2.659}, "iao_charge": 1.3, "iao_charge_in_the_clean_stack": 1.66}], "new_bonds_angstrom": {"Hf17–H251": 2.23, "Al158–H251": 1.7}, "largest_move_of_a_host_atom_angstrom": {"within 5 Å": 0.3, "beyond": 0.09}, "hirshfeld_spins": {"Hf17": 0.58}, "hyperfine_couplings_MHz": [{"atom": "Hf17", "isotope": "Hf-177", "isotropic": -86.2, "principal_values": [-114.0, -77.0, -67.7]}, {"atom": "Al158", "isotope": "Al-27", "isotropic": 47.3, "principal_values": [44.1, 45.4, 52.4]}, {"atom": "H251", "isotope": "H-1", "isotropic": -32.8, "principal_values": [-44.1, -29.9, -24.3]}, {"atom": "Al123", "isotope": "Al-27", "isotropic": 18.4, "principal_values": [16.6, 16.9, 21.8]}], "localised_orbitals": [{"eV": 4.45, "spin": "up", "filling": 1.0, "share_on_the_near_atoms": 0.85, "largest_shares": {"Hf17": 0.46, "H251": 0.13}}], "included_correction_for_periodic_images_eV": 0.0}, {"charge": "−1", "net_spin_moment_mu_B": 0, "atoms": [{"atom": "H251", "bonds_angstrom": {"Al123": 1.796, "Hf17": 2.038}, "bond_angles_degrees": [131.0], "iao_charge": -0.27}, {"atom": "Hf2", "bonds_angstrom": {"O48": 1.975, "O226": 1.985, "O210": 2.014, "O247": 2.028, "O221": 2.115}, "iao_charge": 1.54, "iao_charge_in_the_clean_stack": 1.58}, {"atom": "O50", "bonds_angstrom": {"Hf15": 2.104, "Hf40": 2.23, "Hf17": 2.255}, "bond_angles_degrees": [94.5, 124.9, 140.6], "iao_charge": -0.84, "iao_charge_in_the_clean_stack": -0.83}, {"atom": "Hf8", "bonds_angstrom": {"O213": 1.989, "O41": 2.029, "O103": 2.033, "O226": 2.094, "O82": 2.141, "O118": 2.208}, "iao_charge": 1.56, "iao_charge_in_the_clean_stack": 1.58}, {"atom": "O77", "bonds_angstrom": {"Hf4": 1.94, "Hf33": 2.064}, "bond_angles_degrees": [104.2], "iao_charge": -0.75, "iao_charge_in_the_clean_stack": -0.78}, {"atom": "Hf13", "bonds_angstrom": {"O88": 2.016, "O66": 2.036, "O118": 2.063, "O83": 2.078, "O74": 2.096, "O216": 2.168}, "iao_charge": 1.56, "iao_charge_in_the_clean_stack": 1.6}, {"atom": "O44", "bonds_angstrom": {"Al156": 1.74, "Hf15": 1.988, "Hf27": 2.166}, "bond_angles_degrees": [108.4, 109.5, 120.7], "iao_charge": -0.8, "iao_charge_in_the_clean_stack": -0.81}, {"atom": "Hf17", "bonds_angstrom": {"H251": 2.038, "O85": 2.079, "O197": 2.082, "O210": 2.152, "O50": 2.255, "O93": 2.394}, "iao_charge": 1.38, "iao_charge_in_the_clean_stack": 1.66}], "new_bonds_angstrom": {"Hf8–O118": 2.21, "Hf17–H251": 2.04, "Al123–H251": 1.8}, "broken_bonds_angstrom": {"Hf2–O50": 2.95, "Hf8–O77": 2.91, "Hf13–O44": 3.29, "Hf17–O81": 2.86, "Hf29–O118": 3.54, "Hf40–O226": 3.04}, "largest_move_of_a_host_atom_angstrom": {"within 5 Å": 0.71, "beyond": 1.18}, "localised_orbitals": [{"eV": 2.86, "spin": "both", "filling": 1.0, "share_on_the_near_atoms": 0.65, "largest_shares": {"Al158": 0.28, "Hf17": 0.17, "Hf29": 0.12, "H251": 0.1}}], "included_correction_for_periodic_images_eV": -0.05}], "hydrogen's_vibrations_in_r²SCAN": {"charge": "+1", "harmonic_modes_of_its_H_with_all_other_atoms_held_per_cm": [719, 788, 1515], "their_zero_point_energy_eV": {"H": 0.187, "D": 0.133}}, "higher_forms_with_the_passivant": {"charge +3": {"HSE06": [{"eV_higher": 0.09, "net_spin_moment_mu_B": 0, "new_bonds_angstrom": {"Hf8–O90": 2.23, "Hf9–O249": 2.53, "Hf17–O66": 2.24, "Hf22–O83": 2.59, "Hf39–O85": 2.73, "O74–Al132": 2.07, "O88–Al158": 1.95, "O100–H251": 0.98, "O115–Al126": 2.0, "Al124–O245": 2.03, "Al128–O195": 2.22, "Al133–O232": 1.98}, "broken_bonds_angstrom": {"Hf2–O50": 3.15, "Hf8–O82": 3.14, "Hf13–O66": 3.64, "Hf17–O81": 3.62, "Hf27–O44": 3.48, "Hf39–O83": 3.47, "O96–Al146": 2.89, "O100–Al172": 3.09, "Al124–O232": 2.56, "Al130–O243": 3.0, "Al159–O245": 2.64}}], "r²SCAN": [{"eV_higher": 0.04, "net_spin_moment_mu_B": 0, "new_bonds_angstrom": {"Hf8–O90": 2.24, "Hf9–O249": 2.49, "Hf17–O66": 2.24, "Hf22–O83": 2.57, "Hf39–O85": 2.62, "O74–Al132": 2.02, "O88–Al158": 1.99, "O100–H251": 0.98, "O115–Al126": 1.98, "Al124–O245": 2.05, "Al128–O195": 2.21, "Al133–O232": 1.97, "Al168–O228": 2.22}, "broken_bonds_angstrom": {"Hf2–O50": 3.19, "Hf8–O82": 3.1, "Hf13–O66": 3.66, "Hf17–O81": 3.67, "Hf27–O44": 3.47, "Hf39–O83": 3.53, "O96–Al146": 2.87, "O100–Al172": 3.17, "Al124–O232": 2.64, "Al130–O243": 3.04, "Al159–O245": 2.63}}, {"eV_higher": 0.13, "net_spin_moment_mu_B": 0, "new_bonds_angstrom": {"Hf8–O90": 2.21, "Hf17–O66": 2.49, "Hf17–O221": 2.77, "Hf22–O83": 2.42, "Hf39–O85": 2.53, "O74–Al132": 2.15, "O88–Al158": 1.93, "O197–H251": 0.97}, "broken_bonds_angstrom": {"Hf2–O50": 3.22, "Hf8–O82": 3.03, "Hf13–O66": 3.52, "Hf17–O81": 3.24, "Hf27–O44": 3.19, "Hf27–O192": 2.84, "Hf39–O83": 3.47}}, {"net_spin_moment_mu_B": 0, "new_bonds_angstrom": {"Hf8–O90": 2.23, "Hf17–O66": 2.34, "Hf22–O83": 2.43, "Hf40–O111": 2.81, "O88–Al158": 1.9, "O115–Al126": 2.15, "Al128–O195": 2.23, "Al133–O232": 1.95, "O245–H251": 0.97}, "broken_bonds_angstrom": {"Hf2–O50": 3.16, "Hf13–O66": 3.58, "Hf17–O81": 3.27, "Hf27–O44": 3.37, "Hf27–O192": 2.88, "Hf39–O83": 3.32, "Hf40–O226": 2.87, "Al124–O232": 2.84, "Al130–O243": 2.92, "Al156–O245": 2.31, "Al159–O245": 2.37}}, {"eV_higher": 0.57, "net_spin_moment_mu_B": 0, "new_bonds_angstrom": {"Hf40–O111": 2.21, "O88–Al158": 1.84, "O115–Al126": 2.16, "Al128–O195": 2.2, "Al133–O232": 1.96, "Al162–O191": 2.07, "O245–H251": 0.97}, "broken_bonds_angstrom": {"Hf40–O50": 3.61, "Hf40–O226": 3.29, "Al124–O232": 2.89, "Al130–O243": 2.88, "Al159–O245": 2.39}}, {"eV_higher": 0.94, "net_spin_moment_mu_B": 0, "new_bonds_angstrom": {"Hf8–O90": 2.23, "Hf17–O66": 2.46, "Hf22–O83": 2.4, "Hf39–O85": 2.58, "O74–Al132": 2.12, "O88–Al158": 1.92, "O115–Al126": 2.16, "Al133–O232": 2.04, "O188–H251": 0.97}, "broken_bonds_angstrom": {"Hf2–O50": 3.23, "Hf8–O82": 3.1, "Hf13–O66": 3.56, "Hf17–O81": 3.3, "Hf27–O44": 3.27, "Hf39–O83": 3.51, "Al124–O232": 2.41, "Al149–O188": 2.32}}]}, "charge +2": {"HSE06": [{"eV_higher": 0.24, "net_spin_moment_mu_B": 1, "new_bonds_angstrom": {"Hf8–O90": 2.3, "Hf17–H251": 2.34, "Al158–H251": 1.69}, "broken_bonds_angstrom": {"Hf2–O50": 2.99}}], "r²SCAN": [{"eV_higher": 0.12, "net_spin_moment_mu_B": 1, "new_bonds_angstrom": {"Hf8–O90": 2.29, "Hf36–O184": 2.41, "O88–Al158": 1.94, "Al124–O245": 1.99, "Al133–O232": 1.91, "Al158–O238": 1.89, "O245–H251": 0.97}, "broken_bonds_angstrom": {"Hf36–O52": 2.9, "Al124–O232": 2.43, "Al148–O208": 3.34, "Al156–O245": 2.94, "Al159–O245": 2.95}}, {"eV_higher": 0.33, "net_spin_moment_mu_B": 1, "new_bonds_angstrom": {"Hf8–O90": 2.31, "Hf22–O53": 2.67, "Hf36–O184": 2.45, "O88–Al158": 1.94, "Al133–O232": 2.08, "Al158–O238": 1.92, "O245–H251": 0.97}, "broken_bonds_angstrom": {"Hf36–O52": 2.89, "Al159–O245": 2.8}}, {"eV_higher": 0.45, "net_spin_moment_mu_B": 1, "new_bonds_angstrom": {"Hf40–O111": 2.24, "O245–H251": 1.0}, "broken_bonds_angstrom": {"Hf40–O50": 3.46}}, {"eV_higher": 0.57, "net_spin_moment_mu_B": 1, "new_bonds_angstrom": {"Hf8–O90": 2.31, "Hf40–O111": 2.31, "O88–Al158": 1.88, "Al133–O232": 1.94, "O245–H251": 0.99}, "broken_bonds_angstrom": {"Hf8–O82": 2.95, "Hf40–O50": 3.12, "Hf40–O226": 2.93, "Al124–O232": 2.81, "Al159–O245": 2.46}}, {"eV_higher": 0.84, "net_spin_moment_mu_B": 1, "new_bonds_angstrom": {"Hf8–O90": 2.31, "Hf17–H251": 2.45, "O66–H251": 1.04, "O88–Al158": 1.87, "Al133–O232": 1.96}, "broken_bonds_angstrom": {"Hf8–O82": 2.91, "Hf13–O66": 2.9, "Hf27–O44": 3.08, "Al124–O232": 2.84}}]}, "charge +1": {"r²SCAN": [{"eV_higher": 0.45, "net_spin_moment_mu_B": 0, "new_bonds_angstrom": {"Hf8–O90": 2.25, "Hf17–O66": 2.37, "Hf17–H251": 2.01, "Hf22–O83": 2.57, "Hf39–O85": 2.7, "O74–Al132": 2.15, "O88–Al158": 1.98, "Al123–H251": 1.8, "Al133–O232": 2.26}, "broken_bonds_angstrom": {"Hf8–O82": 3.0, "Hf13–O66": 3.44, "Hf17–O81": 3.28, "Hf27–O44": 3.21, "Hf39–O83": 3.4}}, {"eV_higher": 0.61, "net_spin_moment_mu_B": 0, "new_bonds_angstrom": {"Hf8–O90": 2.27, "Hf15–O245": 2.27, "Hf36–O184": 2.36, "Al123–O245": 1.95, "Al158–O238": 1.84, "Al158–H251": 1.61}, "broken_bonds_angstrom": {"Hf31–O99": 2.94, "Hf36–O52": 3.03, "Hf40–O50": 3.42, "Al159–O245": 2.34}}, {"eV_higher": 2.11, "net_spin_moment_mu_B": 0, "new_bonds_angstrom": {"Hf12–O117": 2.15, "Hf22–O83": 2.03, "Hf22–O94": 2.4, "Hf33–O53": 2.55, "Al124–O245": 1.89, "Al133–O232": 1.95, "O245–H251": 0.98}, "broken_bonds_angstrom": {"Hf22–O117": 3.17, "Hf27–O44": 3.15, "Al124–O232": 2.61, "Al148–O208": 3.57, "Al156–O245": 2.87, "Al159–O245": 3.07}}, {"eV_higher": 2.21, "net_spin_moment_mu_B": 0, "new_bonds_angstrom": {"Hf8–O90": 2.31, "Hf40–O111": 2.23, "O221–H251": 0.97}, "broken_bonds_angstrom": {"Hf40–O50": 3.53, "Hf40–O226": 2.89}}, {"eV_higher": 2.4, "net_spin_moment_mu_B": 0, "new_bonds_angstrom": {"O210–H251": 0.97}}, {"eV_higher": 2.72, "net_spin_moment_mu_B": 0, "new_bonds_angstrom": {"O245–H251": 0.98}}, {"eV_higher": 3.01, "net_spin_moment_mu_B": 0, "new_bonds_angstrom": {"O188–H251": 0.99}}]}, "charge −1": {"HSE06": [{"eV_higher": 0.57, "net_spin_moment_mu_B": 0, "new_bonds_angstrom": {"Hf15–O66": 2.49, "Hf17–H251": 1.97, "Hf29–H251": 2.08, "Al158–H251": 1.81}, "broken_bonds_angstrom": {"Hf2–O50": 3.02}}], "r²SCAN": [{"eV_higher": 0.1, "net_spin_moment_mu_B": 0, "new_bonds_angstrom": {"Hf15–O66": 2.47, "Hf17–H251": 1.95, "Hf29–H251": 2.08, "Al158–H251": 1.8}, "broken_bonds_angstrom": {"Hf2–O50": 3.05}}]}}, "charges_tried_and_not_held_with_the_passivant": {"r²SCAN": {"+4": "a hole lay in the stack's own filled states, wholly or in part"}}, "run_times": ["r²SCAN relaxation in our DFT code, 49 runs (249 to 251 atoms): 68 to 1,412 s each on 16 vCPUs (AMD EPYC, AMD EPYC 9755, Intel Xeon, Intel Xeon 6975P-C).", "search of the defect's forms with the learned potential PET-MAD, 6 runs (249 to 251 atoms): 196 to 373 s each on 16 vCPUs (AMD EPYC, Intel Xeon).", "r²SCAN single point with a search for lower states in our DFT code, 7 runs (249 to 251 atoms): 225 to 663 s each on 16 vCPUs (AMD EPYC, Intel Xeon).", "r²SCAN rough single points on the proposed forms in our DFT code, 15 runs (249 to 251 atoms): 51 to 593 s each on 16 vCPUs (AMD EPYC, AMD EPYC 9755, Intel Xeon, Intel Xeon 6975P-C).", "r²SCAN relaxation in our DFT code, 41 runs (249 to 250 atoms): 12 to 44 s each on one H100.", "relaxations with a learned potential, and not DFT, 23 runs (249 to 251 atoms): 5 to 26 s each on one shared H100.", "HSE06 relaxation in our DFT code, 7 runs (249 to 251 atoms): 449 to 801 s each on 16 vCPUs (AMD EPYC, Intel Xeon).", "HSE06 single point with a search for lower states in our DFT code (250 atoms): 50 s on one H200.", "HSE06 relaxation in our DFT code, 5 runs (249 to 251 atoms): 530 to 2,496 s each on 32 vCPUs (AMD EPYC, Intel Xeon).", "HSE06 single point with a search for lower states in our DFT code, 6 runs (249 to 251 atoms): 885 to 3,057 s each on 32 vCPUs (AMD EPYC, AMD EPYC 9755, Intel Xeon).", "HISS single point with a search for lower states in our DFT code, 3 runs (249 atoms): 1,129 to 4,516 s each on 32 vCPUs (AMD EPYC, Intel Xeon).", "HISS single point with a search for lower states in our DFT code (250 atoms): 88 s on one H200.", "TASK single point with a search for lower states in our DFT code, 4 runs (249 to 250 atoms): 205 to 784 s each on 16 vCPUs (AMD EPYC, Intel Xeon).", "r²SCAN single point with a search for lower states in our DFT code, 6 runs (250 atoms): 15 to 23 s each on one H100.", "HSE06 relaxation in our DFT code, 8 runs (250 atoms): 18 to 43 s each on one H100.", "HSE06 single point with a search for lower states in our DFT code, 5 runs (250 atoms): 47 to 66 s each on one H100.", "HISS single point with a search for lower states in our DFT code, 5 runs (250 atoms): 65 to 87 s each on one H100.", "TASK single point with a search for lower states in our DFT code, 5 runs (250 atoms): 15 to 23 s each on one H100.", "r²SCAN displacements of hydrogen in our DFT code (250 atoms): 328 s on 16 vCPUs (Intel Xeon 6975P-C)."]}